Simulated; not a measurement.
{"formula": "HfRuIrGa", "space_group": "F-43m", "property": "surface energy and work function", "of": {"face": "(1 1 0)", "termination": "HfRuIrGa, with HfRuIrGa at 2.21 Å beneath it as cut"}, "method": {"name": "r²SCAN on a slab", "program": "dft", "known_error": "In our r²SCAN tests, work functions were 0.2 eV too low on average and up to 0.7 (37 faces of 16 crystals), and five elements' mean surface energies within 21% of measurement; compounds' are untested."}, "notes": ["The surface stress is rough: in our test on one face of a metal, it went from 0.8 to 1.9 N/m with the mesh and the thickness.", "The cut breaks 14.5 Hf–Ga (3.13 Å), 14.5 Ru–Ir (3.13 Å), 7.2 Hf–Ir (2.71 Å), 7.2 Hf–Ru (2.71 Å), 7.2 Ir–Ga (2.71 Å) and 7.2 Ru–Ga (2.71 Å) bonds per nm², for the two new faces together.", "The slab is bare and stoichiometric. A learned potential (PET-OMat) chose its cut and starting positions, from which r²SCAN relaxed it. A reconstruction may have been missed, and no other thickness was tried.", "The values leave out spin–orbit coupling."], "structure": {"cell": {"a": 6.254}, "sites": [["Hf", "4a", 0, 0, 0], ["Ru", "4c", 0.25, 0.25, 0.25], ["Ir", "4d", 0.75, 0.75, 0.75], ["Ga", "4b", 0.5, 0.5, 0.5]], "relaxed_in": "r²SCAN", "starting_structure": "a calculated one from the Open Quantum Materials Database", "slab": {"atoms": 28, "thickness_A": 15.5, "surface_cell": {"a": 4.42, "b": 6.25, "gamma": 90.0}}}, "values": {"surface_energy_J_per_m2": 2.35, "work_function_eV": 4.45, "tensile_surface_stress_averaged_over_directions_N_per_m": 4.3, "outer_atoms_move_out_from_slab_middle_A": {"Hf": 0.04, "Ru": -0.1, "Ir": -0.12, "Ga": 0.14}}, "ground_state": {"method": "r²SCAN", "program": "dft", "energy_above_hull_meV_per_atom": 0, "magnetic_order": "none"}, "run_times": {"this_property": ["The learned potential PET-OMat, first guess at the structure, which DFT may not use (4 atoms): 12 s on 4 vCPUs (AMD EPYC).", "The learned potential PET-OMat, screening and relaxations of candidate slabs, 3 runs (at most 112 atoms): from 27 s (1 face) to 94 s (8 faces) on 16 vCPUs (AMD EPYC), summing to 2.6 min.", "r²SCAN relaxation in a fixed cell, 5 runs (cell with vacuum): from 22 s (16 atoms, 81 k-points, 5 steps) to 89 s (40 atoms, 36 k-points, 6 steps) on 16 vCPUs (AMD EPYC), summing to 4.8 min.", "r²SCAN single point, 6 runs: from 17 s (16 atoms, 169 k-points, cell with vacuum) to 88 s (40 atoms, 81 k-points, cell with vacuum) on 16 vCPUs (AMD EPYC), summing to 5.5 min.", "r²SCAN single point, 4 runs: from 49 s (4 atoms, 3,042 k-points) to 1.8 min (4 atoms, 3,510 k-points) on 4 vCPUs (AMD EPYC), summing to 5.0 min.", "Together these used 3.8 vCPU-hours.", "These runs were for 5 cuts of its faces together."]}}